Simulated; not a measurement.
{"formula": "CsRbZn2Sb2", "space_group": "P-3m1", "property": "effective masses", "method": {"name": "r²SCAN+rVV10 without spin–orbit coupling or phonons, as the bare bands' conductivity masses, averaged over each edge's carriers at 300 K", "program": "Our DFT code and BoltzTraP2 26.3.1", "known_error": "In our tests against HSE06 with spin–orbit coupling, r²SCAN's mean masses were 8% off for the electrons of 12 semiconductors and 13% off for the holes of nine, which were mostly too light."}, "notes": ["A carrier's mass is the harmonic mean over directions.", "The distance to the next band is the least at one k-point, among the states within 0.1 eV of the edge.", "Spin–orbit coupling on its heavy atoms can change the masses markedly.", "Spin–orbit coupling splits a degenerate valence top, and can make the holes' density-of-states mass lighter.", "The remaining notes are on the crystal's structure and ground state.", "Without spin–orbit coupling, a narrow gap in r²SCAN+rVV10 of a compound of Sb, Te, Hg or Tl can be too wide as well as too narrow.", "With spin–orbit coupling a gap in r²SCAN+rVV10 is usually too narrow, so it needn't be nearer the real one than the gap without."], "caution": "Some of these results are doubtful; see the notes after them.", "structure": {"cell": {"a": 4.535, "c": 11.541}, "sites": [["Cs", "1a", 0, 0, 0], ["Rb", "1b", 0, 0, 0.5], ["Zn", "2d", "1/3", "2/3", 0.2607], ["Sb", "2d", "1/3", "2/3", 0.7407]], "relaxed_in": "r²SCAN+rVV10", "starting_structure": "a calculated one from the Alexandria database"}, "values": {"electron_mass_mₑ": 0.41, "electron_masses_by_direction_mₑ": {"in the ab plane": 0.35, "along c": 0.58}, "electron_density_of_states_mass_mₑ": 0.96, "effective_density_of_conduction_states_at_300_K_per_cm3": 2.3e+19, "conduction_bottom_at": "M", "distance_to_the_next_conduction_band_eV": 0.1, "hole_mass_mₑ": 0.35, "hole_masses_by_direction_mₑ": {"in the ab plane": 0.24, "along c": 5.4}, "hole_density_of_states_mass_mₑ": 0.96, "effective_density_of_valence_states_at_300_K_per_cm3": 2.4e+19, "valence_top_at": "Γ", "distance_to_the_next_valence_band_eV": 0.0}, "ground_state": {"method": "r²SCAN+rVV10", "program": "our DFT code", "energy_above_hull_meV_per_atom": 0, "magnetic_order": "none"}, "repeats": [{"of": "a calculation of effective masses", "report": ["Carrier masses, on the structure that our DFT code relaxed, by BoltzTraP2 on VASP's bands in r²SCAN+rVV10 without spin–orbit coupling, whose gap is 0.88 eV. They are averaged over the carriers in all of a band edge's valleys at 300 K, with one relaxation time.", "Electrons, whose edge lies at M: 0.35 mₑ in the ab plane and 0.58 along c, with a harmonic mean of 0.40. Their density-of-states mass, with all bands and valleys, is 0.96 mₑ. At the edge's own wavevector, the next band lies 0.58 eV higher. Among the states within 0.1 eV of the edge, that vertical distance falls to about 0.09 eV.", "Holes, whose edge lies at Γ: 0.24 mₑ in the ab plane and 5.43 along c, with a harmonic mean of 0.35. Their density-of-states mass, with all bands and valleys, is 0.96 mₑ. Two bands meet at the edge, to within 5 meV.", "Each run chooses its own uniform k-mesh, which here has 243 points, so part of any difference from another run may be the mesh's."], "run_times": {"this_calculation": ["BoltzTraP2, band interpolation and Boltzmann transport (6 atoms, 6 bands, 650 irreducible k-points): 21 s on 4 vCPUs (AMD EPYC)."]}}], "notes_on_the_results": {"notes": ["Two bands meet at the valence top, to within 5 meV.", "A check of the slopes at some points suggests that the interpolation makes the holes about 10% too light."]}, "run_times": {"this_property": ["Our DFT code, r²SCAN+rVV10 single point with band energies (6 atoms, 144 k-points, bands at 31 k-points): 6 s on 4 vCPUs (AMD EPYC).", "Our DFT code, r²SCAN+rVV10 single point with band energies, 5 runs (6 atoms, 144 k-points): from 6 s (bands at 139 k-points) to 10 s (bands at 255 k-points) on 16 vCPUs (AMD EPYC), summing to 39 s.", "BoltzTraP2, band interpolation and Boltzmann transport (6 atoms, 6 bands, 650 irreducible k-points): 35 s on 4 vCPUs (AMD EPYC).", "Together these used 13 vCPU-minutes."]}}